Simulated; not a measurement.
{"formula": "CdAs2", "space_group": "I4_122", "property": "point defect", "of": {"defect": "Se on As's site"}, "method": {"name": "HSE06 supercell at one k-point, with the atoms held where r²SCAN+rVV10 left them after a search in PBEsol, and corrected for its size", "program": "VASP 6.6.1, with our DFT code for the band gap and the permittivities, and pydefect 0.10.1 for the correction", "known_error": "Twenty donors' levels were 0.13 eV from measured ones on average, but the eight deeper than 0.1 eV were 0.3 off and the worst 1.2."}, "notes": ["Charges from +1 to −1 were calculated, in a supercell of 48 atoms whose images lie 11.3 Å apart. There, at one mean-value k-point, away from Γ, VASP relaxed nine defect structures with PBEsol, and then, with r²SCAN+rVV10, the best at each charge that the defect held. A relaxation stops, often at its first step in the second functional, once it is predicted to gain under 4 meV more in the first or 8 meV in the second, and that gain is counted. One that runs out of steps may have up to 50 meV left. The size correction (after Kumagai and Oba) uses a static permittivity of 17.2 to 18.6 by axis.", "A DX centre isn't ruled out, since the search has missed that deep state of charge −1 in other such donors. Only the nearest neighbours are listed, so longer bonds may be left out.", "A shallow level's depth isn't the hybrid's own, since the model takes its mass and permittivity from the study in r²SCAN."], "caution": "Some of these results are doubtful; see the notes after them.", "structure": {"cell": {"a": 7.981, "c": 4.691}, "sites": [["Cd", "4a", 0, 0, 0], ["As", "8f", 0.4396, 0.25, 0.125]], "relaxed_in": "r²SCAN+rVV10", "starting_structure": "a calculated one from the Materials Project"}, "values": {"host_band_gap_eV": 0.93, "stable_charges": [1, 0], "further_charges_may_be_stable": true, "transition_levels": [{"charges": "+1/0", "above_valence_band_eV": 0.93, "below_conduction_band_eV": 0.0, "kind": "shallow donor"}]}, "ground_state": {"method": "r²SCAN+rVV10", "program": "our DFT code", "energy_above_hull_meV_per_atom": 0, "magnetic_order": "none"}, "notes_on_the_results": {"notes": ["VASP then ran HSE06 on two of the defect's structures and on the perfect cell, with the atoms held. Those are the states that were stable in r²SCAN or might become so, and the hybrid hasn't tested any other charge. The valence-band top is the perfect cell's highest level, moved by r²SCAN's step from its k-point to the true top, and the gap of 0.9 eV is HSE06's by our DFT code.", "As the Fermi level rises through the gap, the defect's charge goes from +1 to 0. (+1/0) is shallow: no deeper state of its electron was found, and a hydrogen-like model with a calculated band mass of 0.23 free-electron masses binds it by under 0.01 eV. No negative state was found to be stable in the gap.", "Counting from the valence-band top, the study from r²SCAN+rVV10's energies, in the same gap, has (+1/0) shallow, under 0.01 eV from the conduction-band bottom by a hydrogen-like model.", "At a charge of +1, it has 2 As at 2.45 Å and 2 Cd at 2.89 Å, where As had 2 As at 2.44 Å and 2 Cd at 2.70 Å.", "In HSE06 some of the charge is in a band at a charge of 0, so that state is left out.", "These further numbers aren't settled. A state at a charge of 0 isn't counted, since some of the charge is in a band. If it is counted, then by HSE06's own states, at +1 and 0, (+1/0) lies 0.72 eV inside the conduction band. The energy of so spread an electron depends on the cell. At its one k-point, the perfect crystal's lowest empty level lies 1.01 eV above the conduction-band bottom, and the electron gains up to 0.11 eV by exchange with itself.", "The remaining notes are on the crystal's structure and ground state.", "At its size, the gap in r²SCAN+rVV10 is typically 20 to 40% too narrow, by our tests, and can be under half the real one."]}, "run_times": {"this_property": ["Our DFT code, r²SCAN single point, 2 runs (6 atoms): 3 s (81 k-points) and 14 s (256 k-points) on 4 vCPUs (AMD EPYC).", "Our DFT code, r²SCAN single point with band energies, 3 runs (6 atoms): from 12 s (160 k-points, bands at 6 k-points) to 20 s (160 k-points, bands at 84 k-points) on 4 vCPUs (AMD EPYC), summing to 46 s.", "Our DFT code, HSE06 single point with band energies (6 atoms, 6×6×6 k-mesh, bands at 3 k-points): 85 s on 16 vCPUs (AMD EPYC).", "Our DFT code, r²SCAN DFPT Γ-point phonons, permittivity and Born charges with their ground state (6 atoms, 160 k-points, 1,215-point k-mesh for the density and further k-points of its own for the field's response): 59 s on 16 vCPUs (AMD EPYC).", "pydefect, finite-size charge corrections, 9 runs: 2 to 3 s each on 4 vCPUs (Intel Xeon), summing to 21 s.", "Its runs, timed or not, include those on the perfect crystal, and the semilocal search for the defect's structures."]}}